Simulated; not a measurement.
{"material": "amorphous SiO₂/largely crystalline HfO₂ with an oxide layer of 75% Ga and 25% Sm", "family": "dipole layers between amorphous silica and largely crystalline hafnia", "design": {"dopant": "Ga", "codopant": "Sm", "share": 25}, "added_cations_1e14_per_cm2": {"Ga": 5.44, "Sm": 1.81}, "method": "Learned potentials made this structure. NEP89 quenched the two films, and PET-MAD relaxed them, and then, with every mass set to 25 u, melted the middle of the stack at 5000 K, held it at 3200 K for 4.5 ps, cooled it to 1400 K in 9 ps and then to 100 K, and relaxed it. r²SCAN in our DFT code at 500 eV (PAW, Γ point, dipole correction) then relaxed it for up to 12 steps, towards 0.12 eV/Å. Atoms tagged 0 stayed where the potentials put them, and those tagged 2 moved as one body. The undoped stacks' and crystalline oxides' values were calculated beforehand in our DFT code, with the same PAW files. A threshold shift is the vacuum step of a blank, which is the same stack with a layer of HfO₂, less this stack's. The learned potential is poor for open 4f shells, so it melted Y in place of Sm, and only the DFT relaxation tells the two apart. There Sm is trivalent, with its 4f electrons held in the core, so their levels are left out of the gap.", "check_against_measurements": "This method missed its check: for six elements, differences between mean shifts were 0.32 V off, where 0.25 was allowed and predicting no change gives 0.44. That supports a large change's direction, and not its size. The other quantities are unchecked. No measured shift was compared for Ga. No measured shift was compared for Sm.", "limits": "There is no silicon channel, gate metal or fixed charge, and the layer was put at the interface by hand. The potentials have no explicit long-range electrostatics. PET-MAD's energies favour large dipoles more than r²SCAN's do, so it probably exaggerates differences between layers. The slab's free faces can set its gap. The melt's height is fixed by an assumed volume for each oxide, which the added thickness mostly repeats.", "note": "This is one small glass. Its step scatters from glass to glass by 0.6 to 1.2 V, depending on the layer, so only the mean of many is a prediction. A state's shares are as our DFT code divides it among the atoms, and another division would give other shares.", "caution": "Some of these results are doubtful; see the notes after them.", "zero_of_the_shifts": "The blank only adds HfO₂ to HfO₂, which should shift nothing, yet its vacuum step lies 0.26 ± 0.05 V from that of the stack with no layer, for an unknown cause. So the zero of these shifts is unsure by about that much, and those from the blank were mostly more negative than the measured ones. This layer's mean shift is negative from the blank and positive from the stack with no layer, so the calculation doesn't show which way it moves a threshold.", "threshold_shift_of_all_cells_V": {"mean": -0.118, "standard_error": 0.086, "cells": 127, "mean_from_the_stack_with_no_layer": 0.145}, "r2SCAN": {"vacuum_step_hafnia_less_silica_eV": -1.696, "slab_gap_eV": 4.207, "highest_filled_state_shares": {"Si": 0.03, "O": 0.95, "Hf": 0.0, "Ga": 0.01, "Sm": 0.01}, "lowest_empty_state_shares": {"Si": 0.02, "O": 0.47, "Hf": 0.42, "Ga": 0.04, "Sm": 0.06}, "threshold_shift_V": -0.325, "largest_force_left_eV_per_angstrom": 0.103, "dopants": {"Ga": {"effective_coordination_number": 4.12, "oxygen_bond_angstrom": 1.872, "share_of_its_oxygens_on_Si": 0.46, "share_of_its_oxygens_on_Hf": 0.62}, "Sm": {"effective_coordination_number": 5.36, "oxygen_bond_angstrom": 2.365, "share_of_its_oxygens_on_Si": 0.73, "share_of_its_oxygens_on_Hf": 0.27}}, "Si_O_Si_bridges": 39, "oxygens_on_one_Si": 18, "O_O_bonds": 0}, "structure_from_the_learned_potentials": {"cell_angstrom": [10.5, 10.5, 28.0], "elements": "Si O O Si O O Si O O O O O O O O O O O Si Si O Si O O O O Si Si O O Si O O Si Si O Si O Si Si O O O O Si Si O O O O O O O Si Si O O O Si Si Si O O Si O O O Si O O O Si O Hf Hf O Hf O O O Hf O O Hf O O O O O O Hf Hf Hf O O O O Hf O Hf Hf O O Hf Hf O O Hf O Hf Hf O Hf O Hf O Hf O O O O O Hf O O Hf O O O Hf O O O O O O O O O O O Hf O Hf Ga Ga Ga Sm O O O O O Ga O O Ga O Ga O O Sm O O", "tags": "11011001011100100110111101100100010001010000011110010010001101101000101011122212211221222112121122221112122112222112111122112212112121122122111211111111111111111111", "positions_angstrom": [[3.651, 0.974, 12.075], [3.772, 6.598, 9.606], [6.627, 9.704, 5.152], [0.931, 1.085, 10.942], [0.029, 6.429, 11.426], [6.718, 4.893, 7.346], [4.509, 2.993, 8.059], [5.899, 2.876, 8.87], [7.6, 8.615, 7.444], [3.005, 4.62, 15.468], [4.652, 8.034, 11.859], [1.967, 9.195, 17.101], [5.556, 5.339, 5.009], [1.045, 4.351, 5.67], [3.949, 9.707, 9.561], [8.348, 3.036, 8.009], [1.243, 9.675, 5.283], [7.254, 4.495, 10.104], [1.419, 6.425, 10.66], [0.204, 8.68, 6.06], [6.75, 1.874, 13.718], [1.191, 8.677, 15.758], [3.068, 10.216, 12.943], [1.242, 7.74, 9.723], [4.457, 6.346, 7.128], [0.348, 0.619, 12.411], [4.089, 6.566, 11.251], [7.862, 9.688, 6.229], [9.864, 2.401, 5.972], [1.567, 4.934, 9.979], [4.021, 10.445, 8.169], [7.293, 3.114, 5.561], [2.915, 6.08, 5.036], [0.486, 3.794, 9.469], [3.371, 5.82, 8.191], [4.822, 3.277, 6.48], [7.117, 3.914, 8.59], [9.269, 9.0, 9.662], [1.555, 5.878, 5.925], [8.481, 5.555, 10.408], [3.652, 4.265, 8.609], [3.831, 10.454, 5.048], [1.917, 5.953, 7.506], [3.85, 1.557, 8.258], [6.113, 4.17, 6.007], [6.955, 0.332, 14.33], [8.074, 6.804, 9.464], [4.878, 5.284, 11.796], [6.753, 9.057, 9.957], [1.891, 1.73, 5.901], [5.171, 9.845, 7.187], [2.509, 1.452, 11.048], [8.015, 0.734, 6.718], [0.844, 2.901, 6.406], [9.713, 6.513, 12.803], [9.223, 9.119, 5.551], [2.683, 10.059, 7.333], [0.941, 3.118, 8.019], [0.328, 9.0, 9.255], [7.879, 8.384, 9.077], [2.395, 0.167, 5.846], [5.961, 9.697, 13.72], [9.837, 9.479, 17.559], [8.362, 2.306, 6.538], [0.846, 10.404, 9.853], [4.749, 7.971, 5.13], [0.517, 7.113, 5.668], [4.431, 6.442, 5.514], [9.649, 4.715, 9.611], [0.293, 8.938, 7.666], [0.28, 2.501, 10.447], [5.069, 9.499, 5.588], [2.544, 6.565, 11.816], [8.778, 7.644, 17.546], [6.268, 9.155, 18.741], [3.588, 9.204, 21.172], [4.706, 7.456, 21.46], [6.07, 0.453, 22.933], [2.334, 2.087, 16.942], [3.587, 5.71, 21.172], [4.703, 0.455, 21.458], [2.217, 3.907, 18.93], [7.473, 7.462, 19.173], [7.369, 9.198, 22.561], [3.588, 2.207, 21.17], [2.136, 7.617, 19.306], [8.838, 5.702, 21.172], [6.115, 2.199, 20.974], [8.513, 0.449, 22.983], [4.924, 3.938, 19.256], [6.406, 5.688, 18.834], [2.12, 9.203, 22.565], [1.119, 5.75, 18.891], [3.264, 3.957, 22.984], [5.698, 4.012, 14.645], [4.859, 7.122, 14.737], [8.513, 3.947, 22.982], [4.703, 3.958, 21.458], [8.518, 7.451, 22.989], [7.366, 2.198, 22.559], [4.263, 8.824, 14.019], [4.854, 2.301, 17.184], [0.235, 5.039, 17.044], [2.118, 2.205, 22.56], [3.59, 3.962, 17.477], [0.822, 3.955, 22.934], [8.84, 9.198, 21.172], [0.922, 9.261, 18.9], [3.642, 10.399, 15.456], [9.957, 7.45, 21.464], [9.953, 3.95, 21.459], [0.869, 9.194, 20.981], [7.368, 5.7, 22.561], [10.266, 0.535, 19.421], [3.698, 0.43, 17.477], [3.27, 7.457, 22.991], [1.072, 2.165, 18.79], [4.977, 7.249, 19.295], [2.233, 0.434, 18.935], [10.231, 3.997, 19.333], [6.116, 9.197, 20.977], [6.076, 7.451, 22.934], [1.297, 5.857, 15.474], [4.531, 9.038, 17.62], [6.072, 3.954, 22.932], [2.118, 5.706, 22.564], [9.985, 2.117, 17.436], [0.865, 2.199, 20.976], [8.014, 5.745, 17.321], [8.956, 3.982, 17.713], [6.116, 5.7, 20.976], [4.984, 0.554, 19.185], [0.866, 5.699, 20.978], [7.419, 2.86, 17.004], [2.207, 7.694, 14.919], [3.264, 0.456, 22.983], [8.837, 2.198, 21.168], [7.303, 8.808, 17.088], [0.826, 7.45, 22.94], [0.822, 0.455, 22.934], [7.436, 0.534, 18.757], [6.269, 2.294, 18.794], [2.62, 6.062, 17.452], [9.954, 0.449, 21.459], [9.036, 0.577, 17.926], [4.794, 5.458, 15.291], [9.938, 9.817, 13.421], [2.226, 1.168, 14.577], [8.392, 5.762, 12.067], [0.095, 7.517, 16.186], [5.172, 5.323, 17.147], [6.442, 0.655, 15.85], [10.176, 7.341, 19.149], [6.278, 2.489, 15.585], [8.505, 10.481, 14.238], [5.121, 0.74, 11.474], [3.55, 7.552, 18.128], [0.723, 9.947, 14.861], [5.254, 9.477, 10.771], [7.531, 3.96, 19.212], [10.479, 5.666, 13.985], [5.57, 3.368, 12.513], [3.732, 2.212, 13.173], [9.559, 8.049, 13.224]]}, "structure_after_r2SCAN": {"cell_angstrom": [10.5, 10.5, 28.0], "elements": "Si O O Si O O Si O O O O O O O O O O O Si Si O Si O O O O Si Si O O Si O O Si Si O Si O Si Si O O O O Si Si O O O O O O O Si Si O O O Si Si Si O O Si O O O Si O O O Si O Hf Hf O Hf O O O Hf O O Hf O O O O O O Hf Hf Hf O O O O Hf O Hf Hf O O Hf Hf O O Hf O Hf Hf O Hf O Hf O Hf O O O O O Hf O O Hf O O O Hf O O O O O O O O O O O Hf O Hf Ga Ga Ga Sm O O O O O Ga O O Ga O Ga O O Sm O O", "tags": "11011001011100100110111101100100010001010000011110010010001101101000101011122212211221222112121122221112122112222112111122112212112121122122111211111111111111111111", "positions_angstrom": [[3.551, 1.287, 11.681], [3.653, 6.645, 9.572], [6.627, 9.704, 5.152], [0.774, 1.3, 10.737], [-0.231, 6.513, 11.057], [6.718, 4.893, 7.346], [4.509, 2.993, 8.059], [5.872, 2.932, 8.935], [7.6, 8.615, 7.444], [3.171, 4.869, 14.869], [4.431, 8.187, 11.715], [2.083, 9.144, 16.57], [5.556, 5.339, 5.009], [1.045, 4.351, 5.67], [3.982, 9.764, 9.586], [8.348, 3.036, 8.009], [1.243, 9.675, 5.283], [7.296, 4.509, 10.099], [1.308, 6.512, 10.532], [0.204, 8.68, 6.06], [6.894, 2.031, 13.212], [1.2, 8.836, 15.249], [3.021, 10.467, 12.469], [1.288, 7.934, 9.759], [4.457, 6.346, 7.128], [0.242, 0.835, 12.216], [3.925, 6.706, 11.205], [7.862, 9.688, 6.229], [9.864, 2.401, 5.972], [1.461, 5.002, 9.908], [4.021, 10.445, 8.169], [7.293, 3.114, 5.561], [2.915, 6.08, 5.036], [0.364, 3.911, 9.346], [3.371, 5.82, 8.191], [4.822, 3.277, 6.48], [7.117, 3.914, 8.59], [9.254, 8.988, 9.673], [1.555, 5.878, 5.925], [8.497, 5.685, 10.315], [3.652, 4.265, 8.609], [3.831, 10.454, 5.048], [1.917, 5.953, 7.506], [3.85, 1.557, 8.258], [6.113, 4.17, 6.007], [6.827, 0.48, 13.788], [7.859, 6.893, 9.462], [4.793, 5.518, 11.797], [6.773, 9.292, 9.96], [1.891, 1.73, 5.901], [5.171, 9.845, 7.187], [2.322, 1.78, 10.752], [8.015, 0.734, 6.718], [0.844, 2.901, 6.406], [9.634, 6.618, 12.566], [9.223, 9.119, 5.551], [2.683, 10.059, 7.333], [0.941, 3.118, 8.019], [0.293, 9.103, 9.232], [7.816, 8.479, 9.089], [2.395, 0.167, 5.846], [5.835, 9.959, 12.961], [9.988, 9.715, 16.964], [8.362, 2.306, 6.538], [0.71, 10.587, 9.69], [4.749, 7.971, 5.13], [0.517, 7.113, 5.668], [4.431, 6.442, 5.514], [9.557, 4.89, 9.303], [0.293, 8.938, 7.666], [-0.004, 2.681, 10.351], [5.069, 9.499, 5.588], [2.361, 6.585, 11.761], [8.89, 7.897, 16.949], [6.39, 9.426, 18.112], [3.723, 9.482, 20.547], [4.841, 7.733, 20.835], [6.206, 0.73, 22.308], [2.505, 2.469, 16.387], [3.722, 5.987, 20.547], [4.838, 0.732, 20.833], [2.366, 4.21, 18.377], [7.598, 7.734, 18.56], [7.504, 9.476, 21.936], [3.723, 2.484, 20.545], [2.288, 7.849, 18.778], [8.974, 5.979, 20.547], [6.25, 2.476, 20.349], [8.648, 0.726, 22.358], [5.074, 4.235, 18.662], [6.527, 5.955, 18.194], [2.256, 9.48, 21.94], [1.26, 6.022, 18.29], [3.399, 4.234, 22.359], [5.885, 4.226, 14.073], [4.879, 7.448, 14.42], [8.648, 4.224, 22.357], [4.838, 4.235, 20.833], [8.653, 7.728, 22.364], [7.501, 2.475, 21.934], [4.102, 9.051, 13.658], [5.027, 2.641, 16.62], [0.431, 5.2, 16.443], [2.253, 2.482, 21.935], [3.739, 4.287, 16.905], [0.957, 4.233, 22.309], [8.975, 9.476, 20.546], [1.072, 9.508, 18.306], [3.49, 10.647, 14.967], [10.092, 7.728, 20.839], [10.088, 4.227, 20.834], [1.004, 9.471, 20.356], [7.504, 5.977, 21.936], [10.418, 0.817, 18.798], [3.927, 0.803, 16.831], [3.405, 7.735, 22.366], [1.234, 2.458, 18.167], [5.097, 7.537, 18.638], [2.369, 0.683, 18.196], [10.35, 4.24, 18.706], [6.252, 9.474, 20.352], [6.211, 7.728, 22.309], [1.475, 6.044, 14.909], [4.651, 9.374, 17.018], [6.207, 4.231, 22.307], [2.253, 5.983, 21.939], [10.185, 2.352, 16.767], [1.0, 2.476, 20.351], [8.171, 5.99, 16.7], [9.104, 4.224, 17.066], [6.251, 5.978, 20.351], [5.149, 0.852, 18.594], [1.001, 5.976, 20.353], [7.624, 2.991, 16.364], [2.216, 7.967, 14.288], [3.399, 0.734, 22.358], [8.973, 2.475, 20.543], [7.425, 9.077, 16.473], [0.962, 7.727, 22.314], [0.958, 0.732, 22.309], [7.599, 0.798, 18.116], [6.442, 2.563, 18.201], [2.755, 6.335, 16.845], [10.089, 0.727, 20.834], [9.21, 0.837, 17.301], [4.964, 5.69, 14.614], [9.839, 9.961, 13.128], [2.03, 1.557, 14.124], [8.292, 5.83, 11.984], [0.156, 7.637, 15.631], [5.352, 5.566, 16.518], [6.13, 0.837, 15.234], [10.306, 7.606, 18.541], [6.381, 2.713, 15.01], [8.332, 10.474, 13.911], [5.03, 1.189, 11.053], [3.628, 7.89, 17.49], [0.655, 10.145, 14.489], [5.303, 9.741, 10.845], [7.674, 4.219, 18.556], [10.537, 5.722, 13.573], [5.704, 3.477, 11.866], [3.664, 2.48, 12.809], [9.586, 8.164, 12.947]]}, "notes_on_the_results": {"known_limit": "Where our DFT code holds a lanthanide's 4f shell in the core, it uses pslibrary's PAW files with an added f projector. That projector was set by agreement with VASP, so a repeat in VASP isn't wholly independent. "}, "run_times": ["melt and quench of 2 cells with the learned potential PET-MAD, 64 runs (164 atoms): 2,119 to 5,181 s each on 4 vCPUs (AMD EPYC, Intel Xeon).", "r²SCAN relaxation in our DFT code, 128 runs (164 atoms): 123 to 855 s each on 16 vCPUs (AMD EPYC, Intel Xeon).", "HSE06 single point in our DFT code, 4 runs (164 atoms): 440 to 937 s each on 16 vCPUs (AMD EPYC, Intel Xeon)."]}